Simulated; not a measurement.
{"formula": "Ba7Rh2Ag2", "space_group": "P-1", "property": "electric field gradients and quadrupole couplings", "method": {"name": "r²SCAN", "program": "dft", "known_error": "In our tests on 74 crystals, 83 quadrupole couplings of various elements lay typically 10% from the measured ones, and within 25% four times in five, though small ones can be far off."}, "notes": ["The gradients are for atoms at rest. Vzz is the tensor's principal value of largest size. A coupling is the size of eQVzz/h, for the isotope's tabulated quadrupole moment Q (Stone, IAEA, INDC(NDS)-0833, 2021). A site's number counts its element's sites in the structure's order."], "caution": "Some of these results are doubtful; see the notes after them.", "values": {"sites": {"Ba1": {"Vzz_1e21_V_per_m2": 9.69, "asymmetry": 0.19, "Vzz_axis": "at 84° to its shortest bond (to Ag)", "isotope": "137Ba", "quadrupole_coupling_size_MHz": 55.3, "highest_NQR_line_MHz": 27.8}, "Ba2": {"Vzz_1e21_V_per_m2": 5.81, "asymmetry": 0.98, "isotope": "137Ba", "quadrupole_coupling_size_MHz": 33.2, "highest_NQR_line_MHz": 19.1}, "Ba3": {"Vzz_1e21_V_per_m2": -3.05, "asymmetry": 0.78, "Vzz_axis": "at 54° to its shortest bond (to Rh)", "isotope": "137Ba", "quadrupole_coupling_size_MHz": 17.4, "highest_NQR_line_MHz": 9.53}, "Ba4": {"Vzz_1e21_V_per_m2": 1.36, "asymmetry": 0.69, "Vzz_axis": "at 30° to its shortest bond (to Rh)", "isotope": "137Ba", "quadrupole_coupling_size_MHz": 7.77, "highest_NQR_line_MHz": 4.19}, "Rh": {"Vzz_1e21_V_per_m2": -2.96, "asymmetry": 0.47}, "Ag": {"Vzz_1e21_V_per_m2": -6.44, "asymmetry": 0.98}}}, "structure": {"cell": {"a": 7.713, "b": 7.754, "c": 7.818, "alpha": 101.83, "beta": 94.47, "gamma": 109.77}, "sites": [["Ba", "1a", 0, 0, 0], ["Ba", "2i", 0.0238, 0.6116, 0.2651], ["Ba", "2i", 0.427, 0.9593, 0.7417], ["Ba", "2i", 0.4785, 0.4949, 0.2369], ["Rh", "2i", 0.2967, 0.6994, 0.9982], ["Ag", "2i", 0.167, 0.124, 0.4514]], "relaxed_in": "r²SCAN", "starting_structure": "a calculated one from the Alexandria database"}, "ground_state": {"method": "r²SCAN", "program": "dft", "energy_above_hull_meV_per_atom": 50, "magnetic_order": "none"}, "notes_on_the_results": {"notes": ["At Rh and Ag, a coarser mesh of k-points may change the gradient by up to a quarter, or by 0.04 × 10²¹ V/m² where it is small.", "Where the asymmetry is near 1, Vzz's sign and axis say little."]}, "run_times": {"this_property": ["r²SCAN single point with electric field gradients, 2 runs (11 atoms): 34 s (245 k-points) and 69 s (448 k-points) on 16 vCPUs (Intel Xeon)."]}}